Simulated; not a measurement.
{"formula": "Nb6C5", "space_group": "C2/m", "property": "dilute substitutional solute", "of": {"solute": "Cu"}, "method": {"name": "r²SCAN supercell, relaxed in a fixed cell and corrected for its strain", "program": "dft", "known_error": "In pure non-magnetic metals, plain r²SCAN missed 22 measured heats of solution by 0.13 eV on average and up to 0.5, 32 changes of volume by 0.6 Å³ and up to 3.8, with transition metals' the worst, and 18 bindings with a vacancy by 0.07 eV and up to 0.2, and all three heats at saturation were 0.3 to 0.7 eV too high; no compound was checked."}, "notes": ["One atom of Cu took the place of one of C or Nb in a supercell of 66 atoms that repeats every 9.5 Å, and the atoms were relaxed in the fixed cell. Each of five unlike sites was calculated.", "An element's sites are numbered in the order in which the structure lists them."], "structure": {"cell": {"a": 5.491, "b": 9.49, "c": 5.48, "beta": 109.68}, "sites": [["Nb", "4i", 0.2356, 0, 0.7645], ["Nb", "8j", 0.2405, 0.1766, 0.2465], ["C", "2a", 0, 0, 0], ["C", "4g", 0, 0.3331, 0], ["C", "4h", 0, 0.1647, 0.5]], "relaxed_in": "r²SCAN", "starting_structure": "a measured one from the Crystallography Open Database"}, "values": {"replaces": "C", "site": ["C", "2a", 0, 0, 0], "heat_of_solution_from_its_element_eV": 2.05, "chemical_potential_of_the_replaced_atom_for_that_heat_from_its_element_eV": -1.19, "heat_of_solution_at_saturation_eV": 2.05, "change_of_volume_Å3_per_solute_atom": 7.5}, "ground_state": {"method": "r²SCAN", "program": "dft", "energy_above_hull_meV_per_atom": 0, "magnetic_order": "none"}, "notes_on_the_results": {"notes": ["Its heat of solution on C1 is 2.05 eV, counted from fcc Cu (space group Fm-3m). That is for the growth of the host that favours the solute most, with a chemical potential, counted from the element at 0 K, of −1.19 eV for C, in equilibrium with solid Nb₂C from the Materials Project. The heat would be 2.24 eV on C2, 2.46 eV on Nb2, 2.48 eV on C3 and 2.71 eV on Nb1, in the growth that favours each. So those differences needn't be site preferences. The Cu prefers the site of C1 to that of Nb2 by 1.39 eV where the host is grown poorest in C, and the site of Nb2 to that of C1 by 0.78 eV where it is poorest in Nb. None of the compounds of Cu that were calculated would form first in that growth, so the heat at saturation is the same. The higher the heat at saturation, the less dissolves.", "With the Cu on C1, relaxing moves the nearest atoms: 6 Nb by 0.17 Å outwards on average. The Cu stays on the site, and as nearest neighbours has 6 Nb at 2.34 to 2.42 Å. By the cell's stress and the host's bulk modulus, each atom of Cu would swell the crystal by 7.5 Å³, or 62% of a mean atom's volume. For the fixed cell's strain, 0.04 eV has been taken off its energy there. For a large misfit, larger cells changed the heats by up to 0.2 eV in our three tests, and may change them by more. The Cu has next to no moment.", "On C2 the Cu would change the volume by +8.2 Å³, and has 6 Nb at 2.37 to 2.42 Å. On Nb2 it would change the volume by −0.3 Å³, and has 5 C at 2.22 to 2.30 Å. On C3 it would change the volume by +8.4 Å³, and has 6 Nb at 2.38 Å. On Nb1 it would change the volume by −1.5 Å³, and has 5 C at 2.22 to 2.27 Å.", "No site between the atoms was calculated. Each cell was relaxed again after the Cu had been pushed 0.3 Å off its place, so that no symmetry could hold it. That gained no more than 0.02 eV. A lower form may still have been missed. Zero-point motion and the entropy of vibrations are left out."]}, "run_times": {"this_property": ["Choice of a supercell: 2 s on 16 vCPUs (AMD EPYC).", "r²SCAN single point, 13 runs: from 12 s (11 atoms, 1,080 k-points) to 3.5 min (66 atoms, 180 k-points) on 16 vCPUs (AMD EPYC), summing to 18 min.", "r²SCAN relaxation in a fixed cell, 15 runs (66 atoms, 3×3×3 k-mesh): from 19 s (4 steps) to 2.0 min (10 steps) on 16 vCPUs (AMD EPYC), summing to 14 min.", "Together these used 8.5 vCPU-hours.", "Its runs, timed or not, include those on the perfect crystal, but not any shared ones behind its elements' energies and its competing phases."]}}